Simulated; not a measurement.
{"formula": "SmMnSi2", "space_group": "Cmcm", "property": "magnetic moments under pressure", "method": {"name": "r²SCAN, from cells of slightly less and more volume with the shape and atoms relaxed, at 0 K", "program": "our DFT code", "known_error": "In our tests of r²SCAN on three strongly magnetic metals, the net moment's fall with pressure was within 12% of the measured one in two of them, but three times too small in YFe₂, and in 29 crystals whose d ln m/d ln V was 1 or more, another meta-GGA found no magnetic order in half, and typically differed by a factor of two in the rest; none of those tests used our PAW files with 4f in the core."}, "notes": ["The remaining notes are on the crystal's structure and ground state.", "Sm is calculated as trivalent, with its 4f electrons held in the core, so their moment and levels are left out. Its PAW file is pslibrary's, regenerated with an added f projector that was set by agreement with VASP.", "r²SCAN can give a metal moments that are too large, or that the real one lacks, and can choose the wrong order."], "caution": "The crystal's structure or ground state is in some doubt; see the notes after the results.", "structure": {"cell": {"a": 4.088, "b": 17.444, "c": 4.026}, "sites": [["Sm", "4c", 0, 0.1002, 0.25], ["Mn", "4c", 0, 0.7504, 0.25], ["Si", "4c", 0, 0.3278, 0.25], ["Si", "4c", 0, 0.4652, 0.25]], "relaxed_in": "r²SCAN", "starting_structure": "a calculated one from the Materials Project"}, "values": {"log_moment_slope_with_log_volume": 1.46, "hydrostatic_bulk_modulus_GPa": 88.4}, "ground_state": {"method": "r²SCAN", "program": "our DFT code", "energy_above_hull_meV_per_atom": 0, "magnetic_order_without_4f_moments": "antiferromagnetic"}, "notes_on_the_results": {"notes": ["With 2% less and more volume (steps of 0.02 in ln V), and the shape and atoms relaxed, in the same magnetic order, the pressure changes by +1.87 and −1.67 GPa, which is a bulk modulus of 88.4 GPa. Each 1% of volume changes a by 0.39%, b by 0.23% and c by 0.38%.", "The integral of the spin density's size, which is 0.92 μB per atom, changes by −2.94% when squeezed and by +2.89% when stretched, so d ln m/d ln V is 1.46.", "The remaining notes are on the crystal's structure and ground state.", "In its magnetic order, a distortion shifts atoms by up to 0.03 Å, which is averaged out in the structure that is given."]}, "run_times": {"this_property": ["Our DFT code, r²SCAN relaxation in a fixed cell, 7 runs (16 atoms, 288 k-points, spin-polarised): from 25 s (1 step) to 58 s (4 steps) on 16 vCPUs (AMD EPYC), summing to 5.1 min."]}}